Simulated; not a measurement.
{"formula": "LiYCdBr6", "space_group": "P-31c", "property": "effective masses", "method": {"name": "r²SCAN+rVV10 without spin–orbit coupling or phonons, as the bare bands' conductivity masses, averaged over each edge's carriers at 300 K", "program": "The DFT code and BoltzTraP2 26.3.1", "known_error": "In our tests against HSE06 with spin–orbit coupling, r²SCAN's mean masses were 8% off for the electrons of 12 semiconductors and 13% off for the holes of nine, which were mostly too light."}, "notes": ["A carrier's mass is the harmonic mean over directions.", "The distance to the next band is the least at one k-point, among the states within 0.1 eV of the edge.", "The remaining notes are on the crystal's structure and ground state.", "The gap of a halide in r²SCAN+rVV10 is typically 25 to 35% too narrow, by our tests."], "caution": "Some of these results are doubtful; see the notes after them.", "structure": {"cell": {"a": 6.891, "c": 12.517}, "sites": [["Li", "2b", 0, 0, 0], ["Y", "2c", "1/3", "2/3", 0.25], ["Cd", "2d", "2/3", "1/3", 0.25], ["Br", "12i", -0.0019, 0.3358, 0.1229]], "relaxed_in": "r²SCAN+rVV10", "starting_structure": "a calculated one from the Alexandria database"}, "values": {"electron_mass_mₑ": 0.72, "electron_masses_by_direction_mₑ": {"in the ab plane": 0.58, "along c": 1.4}, "electron_density_of_states_mass_mₑ": 0.68, "effective_density_of_conduction_states_at_300_K_per_cm3": 1.4e+19, "conduction_bottom_at": "Γ", "distance_to_the_next_conduction_band_eV": 0.02, "hole_mass_mₑ": 2.5, "hole_masses_by_direction_mₑ": {"in the ab plane": 7.7, "along c": 1.0}, "hole_density_of_states_mass_mₑ": 3.4, "effective_density_of_valence_states_at_300_K_per_cm3": 1.6e+20, "valence_top_at": "Γ", "distance_to_the_next_valence_band_eV": 0.03}, "ground_state": {"method": "r²SCAN+rVV10", "program": "dft", "energy_above_hull_meV_per_atom": 26, "magnetic_order": "none"}, "notes_on_the_results": {"notes": ["A check of the slopes at some points suggests that the interpolation makes the holes about 10% too heavy."]}, "run_times": {"this_property": ["r²SCAN+rVV10 single point with band energies, 5 runs (18 atoms, 32 k-points): from 15 s (bands at 24 k-points) to 2.0 min (bands at 320 k-points) on 16 vCPUs, summing to 3.4 min.", "BoltzTraP2, band interpolation and Boltzmann transport (18 atoms, 10 bands, 305 irreducible k-points): 5 s on 4 vCPUs (AMD EPYC).", "Together these used 54 vCPU-minutes."]}}